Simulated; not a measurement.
{"property": "capture of carriers at a defect's level", "host": "zinc-blende GaAs", "formula": "GaAs", "space_group": "F-43m", "defect": "Se on a site of As next to a vacancy of As", "symbol": "Se_As–v_As", "level": "(+1/0)", "series": ["Capture at the levels of Se_As–v_As in zinc-blende GaAs", "Capture at the (+1/0) level of Se_As in zinc-blende GaAs, alone and with a neighbouring defect", "Capture at the (+1/0) level of v_As in zinc-blende GaAs, alone and with a neighbouring defect"], "method": "Every value is calculated by DFT, and not measured, in our plane-wave PAW DFT code. Each is under its method's name: the screened hybrid HSE06; DD-r²SCAN, which is r²SCAN with a share of 1/ε∞ = 0.086 of unscreened exact exchange; the middle-range hybrid HISS; or plain r²SCAN, whose gap is too narrow. The cell has 216 sites, on r²SCAN's lattice, with one mean-value k-point and smooth cutoffs centred on 300 eV (HSE06 and HISS) and 450 eV (DD-r²SCAN and r²SCAN). The defect's runs and the band edges take large frozen cores for As. Each charge's start came from a search of many sites, shapes and spins in r²SCAN and HSE06, on an earlier build. HSE06 relaxed those starts. To find two states that a downhill path joins, one charge's structure is then given the other charge and relaxed. Each method relaxed both states at those spins, and followed each along the line through the minima, with closed shells kept unpolarised. Lower electronic states were searched for at both minima's structures, and not at the other points. The points take a looser SCF tolerance than the default, which moved a test's energy by under 0.2 meV. Where the carrier leaves its orbital on the defect, the difference of the two curves is extended as a straight line. Levels have Kumagai and Oba's correction (Phys. Rev. B 89, 195205), and count from that method's own band edges. The ions beyond the cell are added, as a second vibration that a point charge displaces, to the relaxation energies, Huang–Rhys factors, light, barriers and cross-sections. Cross-sections follow Alkauskas, Yan and Van de Walle (Phys. Rev. B 90, 075202), on each method's anharmonic curves. All take HSE06's electron–phonon coupling with the bands within 26 meV of the edge, uncorrected for the cell's charge, and a point charge's Sommerfeld factor at HSE06's harmonic mean mass. That analysis is by our own code. There is no spin–orbit coupling, dispersion term, vibrational entropy or narrowing of the gap by vibrations.", "lab_check": {"result": "This kind missed most of the marks that were set before it was compared with measurements. Only its levels passed. The figures are HSE06's, mostly for Si, Ge and GaN, and no gate oxide or silicon nitride was checked.", "levels": "Passed in HSE06 and DD-r²SCAN, and missed in the other two. 55 of 57 were found, and missed by 0.13 eV on average (10% of the gap), and by up to 0.67. DD-r²SCAN's missed by 0.13, HISS's by 0.18 and r²SCAN's by 0.28. Differences within a host missed by 0.14 eV, which is 90% of their mean size, though those over 0.2 eV had the right sign in 93% of pairs. The only three in oxides (Ga₂O₃ and ZnO) were all about 0.4 eV too shallow (34 to 71% of their depth). HSE06's gaps of GaN and AlN are 8% too narrow, and the other hybrids' 5 to 16% too wide. Oxides' gaps may be further off.", "relaxation_energies": "Missed. 20 were too large by 0.17 eV on average (53% of the measured mean), as an offset and not a factor, and the other hybrids' were larger still. In GaN about 0.07 eV of that comes from how the measured ones are defined. Changes within a host were good to 28%, and those over 0.1 eV had the right sign in 96% of pairs. Ten phonon energies were 37% too low, largely as they leave out the ions beyond the cell.", "light": "Missed. All 16 energies were too low, by 0.45 eV on average (17%; DD-r²SCAN's missed by 12% and HISS's by 11%) and by up to 1.3 in ZnO, though changes over 0.2 eV within a host all had the right sign. Ten widths in GaN were within 11% on average, but their order was unreliable.", "cross_sections": "Missed badly. 30 of 44 got a value. The 16 that release under three times their relaxation energy were off by a median factor of 10, and by up to 10⁵. The other 14 were off by a median factor of about 6,000, and by up to 10¹⁰ or more, nearly all too low, as were all 7 at attractive centres.", "barriers": "Missed. The cross-sections' own had a value for only 11, which missed by 0.02 eV on average, or as much as their size. Of the 16 classical barriers on the curves, 8 were under 0.1 eV, and the rest were 0.12 to 2.3 eV. So a high barrier or a small cross-section here doesn't show that the real capture is slow."}, "known_error": "A random sample, of 69 levels of 25 defects, was repeated in HSE06 in a cell about twice as large, at one k-point. In gaps over 2 eV the levels moved by 0.3% of the gap on average, the relaxation energies by 1.5% of their mean and the barriers by 5% of theirs. In narrower gaps those were 1.3%, 7% and 27%, the last mostly in a few cases. Cross-sections typically moved under twofold, but at worst by over 10⁵ (in Ge). By the later, fuller set of those repeats, about one in nine distances between the minima, and one in seven Huang–Rhys factors, moved by 10% or more. Searching 26 crossings in all coordinates changed their barriers by about 20% of their mean, and lowered 5 by over 0.1 eV. In a small cell, VASP's HSE06 repeated 172 sums of the two relaxation energies to 0.3% of their mean in the wider gaps, and to 0.5% in the narrower. In one more it ended in another electronic state, and was 55% higher. A barrier that rests on an extended curve is rough. Searching 61 defects again, with three times the random moves, found a lower state at 7 of their 183 stable charges (4%).", "definitions": "Q is the mass-weighted distance along the straight line from the higher charge's minimum (x = 0) to the lower's (x = 1). A charge's relaxation energy is its energy at the other's structure above its own minimum. Its phonon energy is from the cell's curvature along Q about that minimum, and its Huang–Rhys factor counts the phonons in its relaxation. A barrier on the curves is the least classical energy at which the two states meet, with the carrier at its band's edge. Tunnelling or a crossing off the line can make a real activation energy far lower, and a repulsive centre's field adds to it. Marcus's is (released − λ)²/4λ, for the mean relaxation energy λ, where the two are within twofold. A capture is inverted if it releases more than the final charge's relaxation energy. Light's energies are vertical ones, between the level and that band's edge. They're given where they lie in the gap and both charges keep the carrier on the defect, and don't show that it glows. A width is at half height, for a Gaussian. It takes one vibration along the line for all those in the cell, and so is narrower than they would give wherever soft and stiff ones both take part. A cross-section is for direct capture by many phonons alone, into one final structure, and is the coefficient over √(3kT/m), with the density-of-states mass. It leaves out capture through excited or hydrogen-like states, other vibrations, Auger capture and light, so a real one can be far larger. The carrier is taken to be in its band, though many oxides trap holes by themselves. A host's atom between the sites, with an empty site beside it, has sometimes just swung aside by about 1 Å, with its bonds whole. A small v is a vacancy.", "notes_with_values_in_HSE06_unless_they_name_another_method": ["Some of these results are doubtful; see the notes after them."], "band_gap_eV": {"HSE06": 1.35, "DD-r²SCAN": 1.35, "HISS": 1.72, "r²SCAN": 0.96}, "level_above_valence_band_eV": {"HSE06": 0.36, "DD-r²SCAN": 0.4, "HISS": 0.62, "r²SCAN": 0.19}, "distance_between_the_minima_u½Å": {"HSE06": 11.24, "DD-r²SCAN": 10.93, "HISS": 10.37, "r²SCAN": 10.53}, "longest_move_of_an_atom_Å": {"HSE06": 0.89, "DD-r²SCAN": 0.89, "HISS": 0.88, "r²SCAN": 0.85}, "part_of_each_relaxation_energy_from_ions_beyond_the_cell_eV": 0.01, "states": [{"charge": 1, "net_spin_μB": 1, "structure_in_HSE06": "One Se lies on a 4-fold site of As, with 3 Ga at 2.48 to 2.52 Å. One Ga lies between the sites, with 2 As at 2.55 to 2.68 Å, 2 Ga at 2.76 to 3.05 Å and 1 Se at 3.27 Å. A 4-fold site of As is empty, 3.93 Å from the Se and 1.49 Å from the Ga. A 4-fold site of Ga is empty, 2.38 Å from the Se and 1.16 Å from the Ga. The two empty sites are 2.45 Å apart. Those two atoms are 3.27 Å apart.", "relaxation_is_a_rough_one_from_an_extended_curve_in": "HSE06, DD-r²SCAN, HISS and r²SCAN", "relaxation_energy_eV": {"HSE06": 0.46, "DD-r²SCAN": 0.47, "HISS": 0.65, "r²SCAN": 0.38}, "phonon_energy_meV": {"HSE06": 8, "DD-r²SCAN": 9, "HISS": 10, "r²SCAN": 8}, "Huang_Rhys_factor": {"HSE06": 53.0, "DD-r²SCAN": 52.0, "HISS": 67.0, "r²SCAN": 45.0}}, {"charge": 0, "net_spin_μB": 0, "structure_in_HSE06": "One Se lies on a 4-fold site of As, with 3 Ga at 2.49 to 2.50 Å. One Ga lies between the sites, with 2 As at 2.51 Å and 1 Ga at 2.59 Å. A 4-fold site of As is empty, 3.93 Å from the Se and 1.84 Å from the Ga. A 4-fold site of Ga is empty, 2.37 Å from the Se and 1.23 Å from the Ga. The two empty sites are 2.45 Å apart. Those two atoms are 3.53 Å apart. Of the host's other atoms, these have drawn together: Ga–Ga from 4.01 to 2.91 Å.", "relaxation_energy_eV": {"HSE06": 0.39, "DD-r²SCAN": 0.36, "HISS": 0.48, "r²SCAN": 0.32}, "phonon_energy_meV": {"HSE06": 11, "DD-r²SCAN": 10, "HISS": 11, "r²SCAN": 10}, "Huang_Rhys_factor": {"HSE06": 34.0, "DD-r²SCAN": 34.0, "HISS": 42.0, "r²SCAN": 32.0}}], "electron_capture": {"reaction": "Se_As–v_As(+1) + e⁻ → Se_As–v_As(0)", "centre": "attractive", "energy_released_eV": {"HSE06": 0.99, "DD-r²SCAN": 0.95, "HISS": 1.1, "r²SCAN": 0.77}, "barrier_on_the_curves_eV": {"HSE06": "not found, as the level stops moving", "DD-r²SCAN": "not found, as the level stops moving", "HISS": "not found, as the level stops moving", "r²SCAN": "not found, as the level stops moving"}, "Marcus's_barrier_eV": {"HSE06": 0.19, "DD-r²SCAN": 0.17, "HISS": 0.13, "r²SCAN": 0.13}, "emitted_light_eV": {"HSE06": 0.6, "DD-r²SCAN": 0.59, "HISS": 0.62, "r²SCAN": 0.46}, "its_width_at_0_K_eV": {"HSE06": 0.06, "DD-r²SCAN": 0.06, "HISS": 0.08, "r²SCAN": 0.06}, "no_cross_section": "The curves give none."}, "hole_capture": {"reaction": "Se_As–v_As(0) + h⁺ → Se_As–v_As(+1)", "centre": "neutral", "energy_released_eV": {"HSE06": 0.36, "DD-r²SCAN": 0.4, "HISS": 0.62, "r²SCAN": 0.19}, "barrier_rests_on_an_extended_curve_in": "DD-r²SCAN and HISS", "barrier_on_the_curves_eV": {"HSE06": 0.02, "DD-r²SCAN": 0.01, "HISS": 0.0, "r²SCAN": 0.06}, "Marcus's_barrier_eV": {"HSE06": 0.0, "DD-r²SCAN": 0.0, "HISS": 0.0, "r²SCAN": 0.02}, "absorbed_light_that_frees_the_carrier_eV": {"HSE06": 0.75, "DD-r²SCAN": 0.76, "HISS": 1.1, "r²SCAN": 0.5}, "direct_multiphonon_cross_section_at_300_K_cm²": {"HSE06": 5.2e-15, "DD-r²SCAN": 7.9e-15, "HISS": 7e-15, "r²SCAN": 6.7e-16}, "its_range_among_the_hybrids_in_decades": 0.2, "in_HSE06": {"coupling_eV_per_u½Å": 0.0026, "coupling_taken_at": "Se_As–v_As(+1)", "Sommerfeld_factor_at_300_K": 1.0, "coefficient_at_300_K_cm³_per_s": 8e-08, "cross_section_cm²": {"150 K": 5.5e-15, "450 K": 4.3e-15}, "its_activation_energy_near_300_K_eV": -0.01}}, "agreement_between_methods": {"the_level_lies": {"in the gap's lower half": "HSE06, DD-r²SCAN, HISS and r²SCAN"}, "the_electron's_capture_is": {"inverted": "HSE06, DD-r²SCAN, HISS and r²SCAN"}, "the_hole's_capture_is": {"not inverted": "HSE06, DD-r²SCAN, HISS and r²SCAN"}, "range_of_λ_among_the_hybrids_as_percent_of_its_mean": 33}, "atoms_in_HSE06": {"orbital_that_takes_the_carrier": "By Löwdin's projections at x = 0.5 and one k-point, which can make like atoms differ, it has 17% on Ga2 (mostly p), 12% on Ga1 (mostly p), 10% on Ga3 (mostly p) and 10% on Ga7 (mostly p), and 12% on the half of the atoms that is furthest from the defect.", "bonds_and_near_distances_that_change_most_Å_from_+1_to_0": ["Ga7–Ga2 4.217 → 2.912", "Ga3–Ga7 4.345 → 3.840", "Ga2–Ga1 3.047 → 3.484", "Ga7–Ga1 3.889 → 3.484", "Ga7–As4 2.401 → 2.638", "Ga2–As3 2.468 → 2.638", "Ga3–Ga1 2.758 → 2.589", "As1–Ga1 2.675 → 2.514", "Ga7–As5 2.402 → 2.501"], "shortest_distances_between_a_vacancy's_neighbours_Å": ["Ga–Ga 2.76 → 2.59 (4.01 in the perfect crystal)", "Ga–Ga 3.05 → 3.48 (4.01 in the perfect crystal)", "Ga–Ga 4.22 → 2.91 (4.01 in the perfect crystal)", "Ga–Ga 3.89 → 3.48 (4.01 in the perfect crystal)", "Ga–Ga 3.90 → 3.84 (4.01 in the perfect crystal)", "Ga–Ga 4.35 → 3.84 (4.01 in the perfect crystal)"], "columns": "atom | place at x = 0, in Å from the defect's middle | move to x = 1, in Å | moments at x = 0 and 1, in μB | Bader charges likewise", "nearest_atoms": ["Se1 | -0.64 1.54 -1.60 | 0.00 -0.01 -0.01 | 0.02 0.00 | -0.82 -0.83", "Ga1 | 0.54 -0.48 0.68 | 0.46 -0.20 -0.08 | 0.17 0.00 | 0.40 0.49", "As1 | 1.99 -1.20 -1.45 | 0.14 -0.06 -0.12 | 0.01 0.00 | -0.77 -0.81", "Ga2 | -1.90 0.19 2.39 | -0.18 -0.37 -0.22 | 0.17 0.00 | 0.60 0.55", "As2 | 2.08 1.48 1.21 | 0.05 0.01 -0.02 | 0.00 0.00 | -0.80 -0.81", "Ga3 | 0.88 -2.55 2.47 | 0.08 0.05 -0.04 | 0.17 0.00 | 0.60 0.64", "Ga4 | -2.07 0.21 -3.13 | -0.04 -0.01 0.03 | 0.00 0.00 | 0.88 0.88", "Ga5 | -2.10 3.06 -0.28 | -0.01 -0.04 0.00 | 0.00 0.00 | 0.88 0.88", "Ga6 | 0.73 3.03 -3.10 | -0.01 -0.01 0.01 | 0.01 0.00 | 0.87 0.88", "Ga7 | -2.30 -2.88 -0.48 | 0.22 0.64 0.58 | 0.01 0.00 | 0.74 0.55", "As3 | -0.64 1.58 3.99 | -0.10 -0.20 -0.18 | 0.03 0.00 | -0.80 -0.78", "As4 | -0.62 -4.11 -1.67 | -0.11 0.22 0.22 | 0.00 0.00 | -0.80 -0.78", "As5 | -3.51 -4.09 1.20 | 0.02 0.09 -0.02 | 0.00 0.00 | -0.80 -0.80"]}, "curves_in_HSE06": {"columns": "x | Q in u½Å | the cell's energy in eV above its own minimum, of Se_As–v_As(+1) | of Se_As–v_As(0). Brackets mark a point that the curve leaves out, as one charge's electrons are changing their state there or before it, and a dash one that wasn't obtained.", "points": ["-1.25 | -14.02 | 2.585 | 3.012", "-0.94 | -10.51 | 1.405 | 1.836", "-0.65 | -7.31 | 0.638 | 1.068", "-0.34 | -3.78 | 0.151 | 0.574", "0.00 | 0.00 | 0.000 | 0.371", "0.12 | 1.41 | 0.016 | 0.338", "0.25 | 2.81 | 0.055 | 0.304", "0.38 | 4.22 | 0.107 | 0.261", "0.50 | 5.62 | 0.166 | 0.205", "0.62 | 7.03 | 0.228 | 0.140", "0.75 | 8.43 | 0.293 | 0.075", "0.88 | 9.84 | 0.360 | 0.022", "1.00 | 11.24 | (0.426) | 0.000", "1.33 | 14.91 | (0.784) | 0.288", "1.45 | 16.27 | (1.147) | 0.646", "1.60 | 17.99 | (1.980) | 1.476", "1.73 | 19.44 | – | 2.692"]}, "host_crystal": {"primitive_cell_Å": ["2.8340 -2.8341 0.0000", "-2.8340 0.0000 -2.8340", "2.8340 2.8341 0.0000"], "supercell_matrix": [[3, 6, 3], [3, 0, 3], [3, 0, -3]], "nearest_image_Å": 17, "means_over_directions_in_r²SCAN": {"optical_permittivity": 11.67, "static_permittivity": 13.6, "mean_longitudinal_optical_phonon_meV": 36}, "masses_of_one_band_and_valley_in_HSE06": {"electron": {"density_of_states": 0.061, "harmonic_mean": 0.061}, "hole": {"density_of_states": 0.58, "harmonic_mean": 0.13}}}, "notes_on_the_results": {"notes_with_values_in_HSE06_unless_they_name_another_method": ["Se_As–v_As(+1) is never the lowest charge (a negative U), by at least 0.11 eV: +2 and 0 are equal at 0.47 eV from the valence band's edge.", "In HSE06, DD-r²SCAN, HISS and r²SCAN the level stops moving along the line before it reaches the conduction band. An excited state, which an extended curve may follow, or other motions could still take it there, so this doesn't show that electrons are captured slowly.", "In HSE06, DD-r²SCAN, HISS and r²SCAN an atom moves by over 0.6 Å, so one straight vibration describes the change only roughly.", "In this host bonds that should be equal can come out slightly unequal. "]}, "run_times": ["HSE06 relaxation and search for lower electronic states in our DFT code, 3 runs (215 atoms): 33 to 79 s each on one H100.", "HSE06 in our DFT code: both charges' relaxations, the points of both curves, and the searches for lower electronic states (215 atoms): 333 s on one H100.", "HSE06 relaxation of the perfect supercell, and band edges in the primitive cell, in our DFT code (216 atoms): 13 s on one H200.", "HSE06 electron–phonon couplings with the band edges in our DFT code (215 atoms): 173 s on one H100.", "DD-r²SCAN in our DFT code: both charges' relaxations, the points of both curves, and the searches for lower electronic states (215 atoms): 539 s on one H100.", "DD-r²SCAN relaxation of the perfect supercell, and band edges in the primitive cell, in our DFT code (216 atoms): 23 s on one H100.", "HISS in our DFT code: both charges' relaxations, the points of both curves, and the searches for lower electronic states (215 atoms): 423 s on one H100.", "HISS relaxation of the perfect supercell, and band edges in the primitive cell, in our DFT code (216 atoms): 24 s on one H100.", "r²SCAN in our DFT code: both charges' relaxations, the points of both curves, and the searches for lower electronic states (215 atoms): 3,511 s on 32 vCPUs (AMD EPYC 9755).", "r²SCAN relaxation of the perfect supercell, and band edges in the primitive cell, in our DFT code (216 atoms): 41 s on 32 vCPUs (AMD EPYC)."]}